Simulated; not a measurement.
{"formula": "BaHf(AsO4)2", "space_group": "C2/m", "property": "quasiparticle band gap", "method": {"name": "G₀W₀ from r²SCAN, without phonons or spin–orbit coupling, but for the values that name the coupling", "program": "dft", "known_error": "In our tests on 47 oxides of early transition metals, G₀W₀ from r²SCAN was nearly always too wide: by 0.3 eV on average against ten band gaps, and by 1.2 against 37 edges of absorption. With Ti, V or Cr that is probably partly because our basis is incomplete."}, "notes": ["For the gap with spin–orbit coupling, each band edge is moved as the coupling moves it in r²SCAN.", "Excitons absorb light below this gap: by some tens of meV in a covalent semiconductor, by up to several tenths of an eV in an oxide, and by 1 to 4 eV where molecular ions or separate groups, such as NO₂⁻ or VO₄³⁻, hold them.", "The DFT code gives the quasiparticle levels, and our own scripts extrapolate them in plane waves and k-points and interpolate them onto a denser mesh of k-points.", "Coordinates of k are in the reciprocal axes of the conventional cell."], "caution": "Some of these results are doubtful; see the notes after them.", "structure": {"cell": {"a": 8.612, "b": 5.567, "c": 7.973, "beta": 93.6}, "sites": [["Ba", "2a", 0, 0, 0], ["Hf", "2c", 0, 0, 0.5], ["As", "4i", 0.3687, 0, 0.7163], ["O", "4i", 0.2326, 0, 0.5565], ["O", "4i", 0.3074, 0, 0.9092], ["O", "8j", 0.0195, 0.252, 0.3084]], "relaxed_in": "r²SCAN", "starting_structure": "a calculated one, made by putting other elements into a structure from the Materials Project or the Crystallography Open Database and relaxing it with the learned potential PET-OMat"}, "values": {"band_gap_eV": 7.22, "gap_type": "indirect, but nearly direct", "valence_top_at": "zone-boundary point k = (1, 0, 0)", "conduction_bottom_at": "Γ", "least_direct_gap_eV": 7.25, "least_direct_gap_at": "Γ", "numerical_error_eV": 0.08, "quasiparticle_weight_at_valence_top": 0.78, "quasiparticle_weight_at_conduction_bottom": 0.84, "gap_between_the_same_states_in_r²SCAN_eV": 4.9, "gap_between_the_same_states_with_bare_exchange_eV": 15.0, "band_gap_with_spin_orbit_eV": 7.22, "least_direct_gap_with_spin_orbit_eV": 7.25}, "ground_state": {"method": "r²SCAN", "program": "dft", "energy_above_hull_meV_per_atom": 0, "band_gap_eV": 4.9, "band_gap_with_spin_orbit_eV": 4.9, "magnetic_order": "none"}, "notes_on_the_results": {"notes": ["Other k-points, in another valley or along a flat band, lie so near an edge in energy that whether the gap is direct is too close to tell.", "On 32 k-points, with the screening and the empty bands cut off at 100 eV, G₀W₀'s gap is an unconverged 6.87 eV. Extrapolating the mesh, from 16 and 32 points, changes that by −0.01 eV. Extrapolating the basis, by runs with harder PAW files and cutoffs of up to 260 eV on a coarser mesh, and by a remainder that is fitted to higher cutoffs in small cells, changes it by +0.36 eV. The numerical error is about ±0.08 eV, mostly from the basis.", "Spin–orbit coupling changes r²SCAN's gap by under 0.02 eV."]}, "run_times": {"this_property": ["G₀W₀@r²SCAN quasiparticle energies with their ground state, 4 runs (12 atoms): from 22 s (4 k-points, 490 bands, 100 eV screening cutoff) to 3.8 min (16 k-points, 490 bands, 100 eV screening cutoff) on 4 vCPUs, summing to 7.7 min.", "G₀W₀@r²SCAN quasiparticle energies with their ground state, 2 runs (12 atoms): 3.4 min (4 k-points, 1,873 bands, 260 eV screening cutoff) and 4.3 min (32 k-points, 490 bands, 100 eV screening cutoff) on 16 vCPUs (AMD EPYC).", "r²SCAN single point with band energies (12 atoms, 48 k-points, bands at 8 k-points): 7 s on 4 vCPUs (AMD EPYC).", "r²SCAN+SOC single point with band energies (12 atoms, 48 k-points, with a search for the band edges): 4.5 min on 16 vCPUs (Intel Xeon).", "Together these used 3.8 vCPU-hours."]}}